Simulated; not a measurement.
{"guest": "In", "face": "Pt(111)", "about": "In in place of Pt, from the face inwards. That bears on whether it gathers at the face of a growing film of Pt, or is buried in it.", "method": "Plane-wave PAW DFT in VASP 6.6.1, with its usual datasets at 450 eV. rev-vdW-DF2 made the structures, from the proposals of the learned potential PET-MAD. RPBE, BEEF-vdW and r²SCAN+rVV10 are single points on those, with all lengths scaled to each one's own lattice. The face is an ideal one, in a small cell with no other defect, and energies are electronic unless they say otherwise. The slab is Pt42, 11.4 Å thick with its lowest 14 atoms held, in a cell of 0.47 nm² by 24.9 Å. Its k-mesh is 3×3 for structures and 5×5 for energies, which are extrapolated from a Gaussian smearing of 0.2 eV, and have a dipole correction. The slab's runs have no spin, and each state was tested for a magnet from one start in rev-vdW-DF2. Against rev-vdW-DF2's, lengths are +1.0% in RPBE, +1.1% in BEEF-vdW, -0.4% in r²SCAN+rVV10. The guest is counted from InH3 less 3/2 H2, in the gas, and the atom that it replaces from solid Pt.", "search": "One Pt atom was replaced in each of 3 of its planes. At each site, PET-MAD relaxed 32 starts up to 1.5 Å off the site, and DFT the lowest one or two that stayed within 2.4 Å of it and left the other atoms on theirs. Any structure in which whole planes of the film had slid was set aside, even if lower, since these values are for the unfaulted film. The guest may be lower between the atoms, on top of the face, or where a neighbour has filled the site, none of which is sought here, and nor is any barrier.", "known_errors": ["Our check against measurements, mostly quoted ones, had only lone atoms in pure metals, with no halogen and only two on a lattice site. It added the interstitials' zero-point energies. For the deepest H's energy against the enthalpy of solution in the bulk, in 14 cases (H), rev-vdW-DF2 was off by a mean 0.11 eV (24% of their mean size), and by 21% in the changes between them, which met our mark. The first figure is 42% in RPBE, 52% in BEEF-vdW and 23% in r²SCAN+rVV10. For the face's state against the deepest, beside the enthalpy of segregation, in 15 cases (C, S, Si and H), rev-vdW-DF2 was off by a mean 0.29 eV (23% of their mean size), and by 56% in the changes between them, which missed our mark. The first figure is 25% in RPBE, 25% in BEEF-vdW and 30% in r²SCAN+rVV10. Those on a lattice site were off by 0.70 eV (50%) and 0.75 eV (79%), against measurements that we had marked beforehand as weak.", "In random samples, the differences between a case's states and tops moved by a mean 0.01 eV (1% of their mean size) and at most 0.10 eV, in 174 cases, with two more k-points each way in rev-vdW-DF2. Lone atoms' formation energies then moved by a mean 0.01 eV (1% of their mean size) and at most 0.14 eV, in 171 cases. The Bader charges' grid wasn't tested.", "Our DFT code, a second code with its own datasets, differed on the energies between states and tops by a mean 0.02 eV (1% of their mean size) and at most 0.14 eV, in 122 cases, and in r²SCAN+rVV10 by a mean 0.02 eV (1% of their mean size) and at most 0.15 eV, in 122 cases. It didn't repeat the formation energies.", "On lattice sites, a larger slab moved those differences in rev-vdW-DF2 by a mean 0.11 eV (13% of their mean size) and at most 0.53 eV, in 18 cases, and the formation energies by a mean 0.09 eV (5% of their mean size) and at most 0.59 eV, in 20 cases.", "Between the atoms, a larger slab moved those differences in rev-vdW-DF2 by a mean 0.08 eV (4% of their mean size) and at most 0.37 eV, in 9 cases, and the formation energies by a mean 0.05 eV (4% of their mean size) and at most 0.20 eV, in 9 cases.", "With three times the starts, on the same potential, 1 of 119 states and 1 of 15 tops were new or over 0.05 eV lower."], "sites": [{"site_under_the_outermost_atoms_Å": 0.0, "the_guest_lies": "in the site", "formation_energy_eV": {"rev-vdW-DF2": -4.17, "RPBE": -3.59, "BEEF-vdW": -3.98, "r²SCAN+rVV10": -4.36, "range": "0.77 eV, 19% of their mean size", "signs": "agree"}, "energy_over_that_at_4.6_Å_eV": {"rev-vdW-DF2": -0.74, "RPBE": -0.59, "BEEF-vdW": -0.56, "r²SCAN+rVV10": -0.64, "range": "0.18 eV, 28% of their mean size", "signs": "agree"}, "in_rev-vdW-DF2": {"move_off_the_site_Å": 0.35, "height_over_the_clean_face's_outermost_atoms_Å": 0.35, "nearest_neighbours_Å": {"Pt": [2.83, 2.83, 2.83, 2.84, 2.84, 2.84, 3.06, 3.06, 3.06]}, "bader_charge_e": 0.86, "largest_move_of_a_film_atom_Å": 0.05, "it_and_its_neighbours_Å": "In 0.00 0.00 0.35; Pt 0.54 2.75 0.00; Pt 2.12 -1.85 0.00; Pt -2.66 -0.91 0.00; Pt 2.67 0.90 0.00; Pt -2.12 1.86 0.00; Pt -0.56 -2.77 0.00; Pt -1.57 0.30 -2.26; Pt 1.05 1.20 -2.26; Pt 0.52 -1.52 -2.26"}}, {"site_under_the_outermost_atoms_Å": 2.3, "the_guest_lies": "in the site", "formation_energy_eV": {"rev-vdW-DF2": -3.7, "RPBE": -3.26, "BEEF-vdW": -3.65, "r²SCAN+rVV10": -3.99, "range": "0.73 eV, 20% of their mean size", "signs": "agree"}, "energy_over_that_at_4.6_Å_eV": {"rev-vdW-DF2": -0.27, "RPBE": -0.26, "BEEF-vdW": -0.24, "r²SCAN+rVV10": -0.28, "range": "0.04 eV, 15% of their mean size", "signs": "agree"}, "in_rev-vdW-DF2": {"move_off_the_site_Å": 0.13, "height_over_the_clean_face's_outermost_atoms_Å": -2.17, "nearest_neighbours_Å": {"Pt": [2.79, 2.79, 2.79, 2.79, 2.79, 2.79, 2.81, 2.81, 2.81, 2.88, 2.88, 2.88]}, "bader_charge_e": 1.07, "largest_move_of_a_film_atom_Å": 0.09, "it_and_its_neighbours_Å": "In 0.00 0.00 -2.17; Pt -1.07 -1.23 0.09; Pt 1.60 -0.31 0.09; Pt -0.53 1.54 0.09; Pt 0.55 2.73 -2.30; Pt 2.09 -1.84 -2.30; Pt -2.64 -0.89 -2.30; Pt 2.66 0.88 -2.29; Pt -2.10 1.87 -2.29; Pt -0.57 -2.75 -2.29; Pt 1.06 1.21 -4.56; Pt -1.58 0.31 -4.56; Pt 0.52 -1.52 -4.56"}}, {"site_under_the_outermost_atoms_Å": 4.6, "the_guest_lies": "in the site", "formation_energy_eV": {"rev-vdW-DF2": -3.43, "RPBE": -3.0, "BEEF-vdW": -3.42, "r²SCAN+rVV10": -3.72, "range": "0.72 eV, 21% of their mean size", "signs": "agree"}, "in_rev-vdW-DF2": {"move_off_the_site_Å": 0.04, "height_over_the_clean_face's_outermost_atoms_Å": -4.53, "nearest_neighbours_Å": {"Pt": [2.8, 2.8, 2.8, 2.8, 2.8, 2.8, 2.8, 2.8, 2.8, 2.82, 2.82, 2.82]}, "bader_charge_e": 1.04, "largest_move_of_a_film_atom_Å": 0.08, "it_and_its_neighbours_Å": "In 0.00 0.00 -4.53; Pt -1.07 -1.23 -2.26; Pt 1.60 -0.31 -2.26; Pt -0.53 1.54 -2.26; Pt -2.10 1.85 -4.55; Pt -0.55 -2.74 -4.55; Pt 2.65 0.89 -4.55; Pt -2.65 -0.90 -4.56; Pt 0.55 2.74 -4.56; Pt 2.10 -1.85 -4.56; Pt 1.06 1.22 -6.84; Pt -1.58 0.31 -6.84; Pt 0.52 -1.53 -6.84"}}], "run_times": ["rev-vdW-DF2 single points on a crystal at several volumes in VASP (1 atoms): 353 s on 16 vCPUs (Intel Xeon).", "RPBE single points on a crystal at several volumes in VASP (1 atoms): 21 s on 16 vCPUs (AMD EPYC).", "BEEF-vdW single points on a crystal at several volumes in VASP (1 atoms): 467 s on 16 vCPUs (AMD EPYC).", "r²SCAN+rVV10 single points on a crystal at several volumes in VASP (1 atoms): 132 s on 16 vCPUs (AMD EPYC).", "a search with the learned potential PET-MAD, 4 runs (42 atoms): 27 to 57 s each on 16 vCPUs (AMD EPYC, Intel Xeon).", "rev-vdW-DF2 relaxation of a slab in VASP, with the learned potential PET-MAD choosing the steps, 5 runs (42 atoms): 361 to 580 s each on 16 vCPUs (AMD EPYC, Intel Xeon).", "rev-vdW-DF2 single point on a slab in VASP, with Bader's charges by critic2, 4 runs (42 atoms): 383 to 635 s each on 16 vCPUs (AMD EPYC, Intel Xeon).", "RPBE, BEEF-vdW and r²SCAN+rVV10 single points on a slab in VASP, 4 runs (42 atoms): 1,914 to 3,661 s each on 16 vCPUs (AMD EPYC, Intel Xeon).", "rev-vdW-DF2 test for spin in VASP, 4 runs (42 atoms): 726 to 1,827 s each on 16 vCPUs (AMD EPYC, Intel Xeon).", "rev-vdW-DF2 relaxation of a molecule, and its single points in four functionals, in VASP, 2 runs (2 to 4 atoms): 132 to 344 s each on 16 vCPUs (AMD EPYC)."]}